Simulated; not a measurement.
{"material": "amorphous SiO₂/largely crystalline HfO₂ with an oxide layer of Ce", "family": "dipole layers between amorphous silica and largely crystalline hafnia", "design": {"dopant": "Ce", "codopant": null, "share": 50}, "added_cations_1e14_per_cm2": {"Ce": 7.26}, "method": "Learned potentials made this structure. NEP89 quenched the two films, and PET-MAD relaxed them, and then, with every mass set to 25 u, melted the middle of the stack at 5000 K, held it at 3200 K for 4.5 ps, cooled it to 1400 K in 9 ps and then to 100 K, and relaxed it. r²SCAN at 500 eV (PAW, Γ point, dipole correction) then relaxed it for up to 12 steps, towards 0.12 eV/Å. Atoms tagged 0 stayed where the potentials put them, and those tagged 2 moved as one body. The undoped stacks' and crystalline oxides' values were calculated beforehand in the DFT code, with the same PAW files. A threshold shift is the vacuum step of a blank, which is the same stack with a layer of HfO₂, less this stack's.", "check_against_measurements": "This method missed its check: for six elements, differences between mean shifts were 0.32 V off, where 0.25 was allowed and predicting no change gives 0.44. That supports a large change's direction, and not its size. The other quantities are unchecked. No measured shift was compared for Ce.", "limits": "There is no silicon channel, gate metal or fixed charge, and the layer was put at the interface by hand. The potentials have no explicit long-range electrostatics. PET-MAD's energies favour large dipoles more than r²SCAN's do, so it probably exaggerates differences between layers. The slab's free faces can set its gap. The melt's height is fixed by an assumed volume for each oxide, which the added thickness mostly repeats.", "note": "This is one small glass. Its step scatters from glass to glass by 0.6 to 1.2 V, depending on the layer, so only the mean of many is a prediction. A state's shares are as the DFT code divides it among the atoms, and another division would give other shares.", "zero_of_the_shifts": "The blank only adds HfO₂ to HfO₂, which should shift nothing, yet its vacuum step lies 0.26 ± 0.05 V from that of the stack with no layer, for an unknown cause. So the zero of these shifts is unsure by about that much, and those from the blank were mostly more negative than the measured ones.", "threshold_shift_of_all_cells_V": {"mean": -0.481, "standard_error": 0.057, "cells": 124, "mean_from_the_stack_with_no_layer": -0.22}, "r2SCAN": {"vacuum_step_hafnia_less_silica_eV": -1.26, "slab_gap_eV": 1.484, "highest_filled_state_shares": {"O": 0.92, "Si": 0.0, "Hf": 0.03, "Ce": 0.04}, "lowest_empty_state_shares": {"O": 0.04, "Si": 0.0, "Hf": 0.0, "Ce": 0.96}, "threshold_shift_V": -0.106, "largest_force_left_eV_per_angstrom": 0.096, "dopants": {"Ce": {"effective_coordination_number": 5.02, "oxygen_bond_angstrom": 2.225, "share_of_its_oxygens_on_Si": 0.34, "share_of_its_oxygens_on_Hf": 0.66}}, "Si_O_Si_bridges": 40, "oxygens_on_one_Si": 16, "O_O_bonds": 0}, "structure_from_the_learned_potentials": {"cell_angstrom": [10.5, 10.5, 30.0], "elements": "O O O O O Si Si O Si Si Si Si O O O O O O Si O O O Si O Si Si O Si Si O O O O O O Si O O O O Si O O O O Si Si Si O O O Si Si Si O O O O O O O Si O O O Si O O Si Si O O Hf O O O Hf Hf O O O O Hf O O Hf O O Hf O Hf O O O Hf O O O O O Hf Hf O O O O O O O Hf O O O O O O O Hf Hf Hf Hf O O O O O Hf O O Hf Hf O O Hf Hf O O Hf Hf O Hf Hf O O O O O Ce O O O O Ce Ce O O O O Ce O O O Ce Ce O Ce Ce O", "tags": "000111011101001011000011101100111010001100010100101011000010011110001111122112112121112111222211122221122222211211121122211122222212112112111221111111111111111111111111", "positions_angstrom": [[0.65, 7.372, 8.833], [7.923, 1.244, 9.062], [8.606, 9.774, 6.049], [0.726, 4.68, 16.38], [0.218, 9.642, 10.666], [7.584, 6.96, 10.226], [7.054, 9.508, 6.492], [3.106, 6.101, 11.273], [8.767, 2.685, 9.321], [6.522, 6.49, 12.294], [3.577, 5.791, 7.424], [3.211, 7.567, 12.051], [9.646, 9.429, 8.357], [1.666, 3.479, 5.497], [8.923, 7.866, 10.314], [0.365, 2.667, 7.595], [10.017, 1.772, 9.899], [0.95, 4.586, 10.476], [6.63, 6.561, 7.227], [2.725, 1.775, 7.118], [2.504, 6.864, 6.825], [7.392, 6.573, 8.672], [2.824, 2.227, 11.782], [1.429, 1.27, 11.619], [0.723, 6.614, 13.218], [6.426, 0.661, 8.799], [5.55, 0.233, 10.079], [10.178, 4.38, 11.51], [10.016, 9.482, 6.788], [9.395, 3.806, 5.724], [8.973, 3.847, 10.474], [10.197, 5.892, 12.207], [3.736, 8.937, 11.293], [0.58, 0.2, 6.606], [5.803, 9.999, 12.623], [1.262, 1.297, 7.608], [8.175, 3.65, 8.037], [7.003, 2.709, 5.798], [1.686, 5.604, 14.061], [7.754, 5.835, 11.397], [0.353, 3.848, 6.448], [1.536, 0.612, 9.037], [5.041, 6.431, 7.516], [3.927, 1.071, 11.804], [3.737, 4.37, 6.678], [9.103, 8.212, 16.942], [5.783, 1.675, 6.107], [3.136, 2.977, 6.113], [8.65, 10.003, 13.443], [4.432, 2.27, 5.38], [2.714, 2.993, 13.177], [7.929, 3.869, 6.451], [2.536, 4.888, 10.333], [0.616, 0.719, 10.334], [6.676, 9.743, 8.065], [6.801, 7.912, 6.322], [5.627, 1.62, 7.742], [6.175, 0.134, 5.665], [3.979, 7.279, 13.421], [0.434, 5.36, 7.065], [0.163, 8.031, 6.372], [10.172, 8.506, 9.56], [8.027, 8.959, 15.966], [6.918, 7.425, 13.555], [1.586, 7.796, 12.381], [0.928, 6.899, 7.278], [2.892, 5.455, 8.855], [7.207, 5.324, 6.34], [4.771, 10.242, 11.43], [4.099, 6.98, 17.427], [3.148, 3.38, 10.643], [4.672, 6.084, 18.77], [10.197, 4.298, 18.134], [1.496, 0.151, 22.607], [10.241, 8.256, 24.617], [6.24, 4.147, 20.603], [8.18, 4.218, 20.656], [3.244, 1.568, 23.091], [9.06, 0.679, 18.02], [10.314, 6.89, 21.004], [6.745, 0.198, 24.562], [3.666, 9.222, 20.802], [10.242, 6.816, 23.094], [3.084, 1.386, 21.013], [3.073, 6.744, 20.958], [8.651, 0.614, 20.103], [4.992, 7.931, 22.804], [5.62, 9.956, 15.637], [6.413, 9.304, 17.331], [1.527, 0.346, 19.023], [4.993, 9.404, 24.192], [8.504, 5.402, 22.608], [3.243, 0.198, 24.563], [8.49, 7.928, 22.806], [0.689, 0.576, 17.029], [6.128, 3.691, 17.835], [6.847, 1.456, 20.98], [6.739, 8.257, 24.62], [4.993, 2.682, 22.8], [6.744, 5.447, 24.563], [4.993, 4.154, 24.191], [1.52, 2.308, 20.016], [8.644, 3.913, 16.896], [10.246, 5.447, 24.567], [3.243, 5.449, 24.565], [3.244, 8.258, 24.618], [8.504, 0.151, 22.608], [1.495, 5.401, 22.608], [10.245, 0.196, 24.565], [1.424, 5.602, 20.451], [8.515, 5.564, 19.276], [8.493, 2.679, 22.805], [0.868, 5.962, 18.561], [0.046, 7.586, 14.324], [5.243, 8.886, 18.948], [1.492, 7.929, 22.807], [5.53, 7.485, 16.828], [4.778, 3.979, 19.335], [3.242, 6.818, 23.092], [6.741, 6.818, 23.094], [1.493, 9.404, 24.193], [9.346, 6.646, 16.603], [9.892, 9.37, 20.229], [10.392, 3.418, 12.788], [4.998, 0.155, 22.607], [10.245, 3.007, 24.615], [8.494, 9.402, 24.193], [6.741, 3.008, 24.616], [1.496, 2.679, 22.803], [1.496, 4.153, 24.192], [8.504, 7.844, 20.241], [3.245, 3.007, 24.617], [6.722, 7.009, 20.963], [4.843, 7.58, 20.371], [6.742, 1.569, 23.092], [2.747, 4.065, 20.009], [0.032, 8.912, 17.178], [8.496, 4.153, 24.192], [6.884, 9.319, 14.09], [7.395, 9.53, 20.336], [7.708, 2.178, 17.387], [10.244, 1.566, 23.091], [4.994, 5.404, 22.606], [10.375, 1.432, 20.973], [8.463, 2.747, 19.368], [6.613, 1.963, 15.78], [10.392, 1.872, 15.679], [4.573, 1.721, 16.372], [0.75, 2.586, 18.174], [5.565, 5.253, 12.632], [3.731, 3.468, 15.493], [3.412, 6.051, 16.281], [1.077, 3.256, 14.673], [5.088, 0.477, 20.169], [6.178, 5.193, 15.377], [2.833, 7.873, 17.857], [8.064, 8.107, 18.242], [6.221, 7.532, 10.969], [4.185, 5.169, 14.244], [4.253, 2.132, 18.818], [1.053, 10.102, 15.11], [2.593, 1.116, 16.531], [1.554, 9.436, 20.551], [0.155, 9.729, 13.451], [6.338, 0.682, 18.137], [7.14, 5.584, 16.976], [1.237, 6.782, 16.435], [0.103, 4.037, 20.323]]}, "structure_after_r2SCAN": {"cell_angstrom": [10.5, 10.5, 30.0], "elements": "O O O O O Si Si O Si Si Si Si O O O O O O Si O O O Si O Si Si O Si Si O O O O O O Si O O O O Si O O O O Si Si Si O O O Si Si Si O O O O O O O Si O O O Si O O Si Si O O Hf O O O Hf Hf O O O O Hf O O Hf O O Hf O Hf O O O Hf O O O O O Hf Hf O O O O O O O Hf O O O O O O O Hf Hf Hf Hf O O O O O Hf O O Hf Hf O O Hf Hf O O Hf Hf O Hf Hf O O O O O Ce O O O O Ce Ce O O O O Ce O O O Ce Ce O Ce Ce O", "tags": "000111011101001011000011101100111010001100010100101011000010011110001111122112112121112111222211122221122222211211121122211122222212112112111221111111111111111111111111", "positions_angstrom": [[0.65, 7.372, 8.833], [7.923, 1.244, 9.062], [8.606, 9.774, 6.049], [0.438, 4.877, 16.175], [0.15, 9.687, 10.645], [7.537, 7.012, 10.212], [7.054, 9.508, 6.492], [2.879, 6.154, 11.26], [8.726, 2.689, 9.314], [6.341, 6.574, 12.196], [3.577, 5.791, 7.424], [2.97, 7.671, 11.939], [9.646, 9.429, 8.357], [1.666, 3.479, 5.497], [8.919, 7.861, 10.325], [0.365, 2.667, 7.595], [10.021, 1.824, 9.862], [0.807, 4.617, 10.353], [6.63, 6.561, 7.227], [2.725, 1.775, 7.118], [2.504, 6.864, 6.825], [7.392, 6.573, 8.672], [2.715, 2.259, 11.786], [1.334, 1.295, 11.63], [0.509, 6.665, 13.059], [6.426, 0.661, 8.799], [5.528, 0.218, 10.052], [10.091, 4.356, 11.447], [10.016, 9.482, 6.788], [9.395, 3.806, 5.724], [8.838, 3.814, 10.501], [10.017, 5.877, 12.088], [3.527, 8.979, 11.102], [0.58, 0.2, 6.606], [5.479, 9.965, 12.592], [1.262, 1.297, 7.608], [8.175, 3.65, 8.037], [7.003, 2.709, 5.798], [1.491, 5.698, 13.909], [7.594, 5.873, 11.376], [0.353, 3.848, 6.448], [1.536, 0.612, 9.037], [5.041, 6.431, 7.516], [3.815, 1.126, 11.613], [3.737, 4.37, 6.678], [8.803, 8.27, 16.819], [5.783, 1.675, 6.107], [3.136, 2.977, 6.113], [8.281, 10.066, 13.318], [4.432, 2.27, 5.38], [2.699, 2.946, 13.228], [7.929, 3.869, 6.451], [2.398, 4.926, 10.295], [0.587, 0.747, 10.309], [6.676, 9.743, 8.065], [6.801, 7.912, 6.322], [5.627, 1.62, 7.742], [6.175, 0.134, 5.665], [3.7, 7.462, 13.341], [0.434, 5.36, 7.065], [0.163, 8.031, 6.372], [10.16, 8.502, 9.555], [7.755, 9.004, 15.825], [6.7, 7.432, 13.522], [1.33, 7.868, 12.22], [0.928, 6.899, 7.278], [2.892, 5.455, 8.855], [7.207, 5.324, 6.34], [4.598, 10.252, 11.304], [3.831, 7.259, 17.148], [2.998, 3.449, 10.686], [4.203, 6.374, 18.559], [9.774, 4.658, 17.839], [0.964, 0.352, 22.365], [9.708, 8.457, 24.376], [5.729, 4.341, 20.337], [7.683, 4.381, 20.397], [2.711, 1.769, 22.849], [8.473, 0.731, 17.781], [9.795, 7.066, 20.769], [6.213, 0.399, 24.32], [3.135, 9.467, 20.52], [9.709, 7.017, 22.852], [2.51, 1.581, 20.754], [2.576, 6.984, 20.719], [8.115, 0.823, 19.888], [4.46, 8.132, 22.562], [5.406, 10.12, 15.593], [6.204, 9.569, 17.321], [1.051, 0.603, 18.725], [4.461, 9.605, 23.95], [7.972, 5.603, 22.366], [2.71, 0.399, 24.322], [7.957, 8.129, 22.564], [0.172, 0.699, 16.768], [5.713, 3.956, 17.604], [6.308, 1.625, 20.758], [6.207, 8.458, 24.378], [4.46, 2.883, 22.558], [6.212, 5.648, 24.321], [4.461, 4.354, 23.949], [0.985, 2.576, 19.715], [8.24, 4.102, 16.656], [9.713, 5.648, 24.326], [2.711, 5.65, 24.323], [2.711, 8.459, 24.376], [7.972, 0.352, 22.366], [0.963, 5.602, 22.366], [9.713, 0.397, 24.323], [0.961, 5.818, 20.226], [8.04, 5.717, 19.027], [7.961, 2.88, 22.563], [0.538, 6.266, 18.341], [-0.237, 7.62, 14.146], [4.745, 9.123, 18.679], [0.96, 8.13, 22.565], [5.324, 7.687, 16.66], [4.309, 4.257, 19.022], [2.709, 7.02, 22.851], [6.208, 7.019, 22.852], [0.961, 9.604, 23.951], [9.048, 6.702, 16.497], [9.374, 9.586, 20.105], [10.407, 3.421, 12.719], [4.465, 0.356, 22.365], [9.712, 3.208, 24.373], [7.961, 9.603, 23.951], [6.209, 3.209, 24.375], [0.963, 2.88, 22.562], [0.963, 4.354, 23.95], [8.026, 8.011, 20.079], [2.713, 3.208, 24.375], [6.206, 7.244, 20.726], [4.335, 7.836, 20.134], [6.21, 1.77, 22.85], [2.258, 4.289, 19.756], [-0.307, 9.019, 17.073], [7.964, 4.354, 23.95], [6.563, 9.336, 14.054], [6.877, 9.73, 19.922], [7.298, 2.38, 17.128], [9.712, 1.767, 22.849], [4.462, 5.605, 22.364], [9.889, 1.639, 20.717], [7.919, 2.873, 19.155], [6.138, 2.231, 15.557], [9.814, 1.934, 15.466], [4.148, 1.926, 16.185], [0.168, 2.838, 17.904], [5.264, 5.415, 12.397], [3.309, 3.696, 15.545], [3.19, 6.245, 16.056], [0.915, 3.211, 14.734], [4.522, 0.743, 19.904], [5.784, 5.238, 15.086], [2.538, 8.193, 17.399], [7.749, 8.197, 18.088], [6.186, 7.671, 10.892], [3.862, 5.268, 13.995], [3.733, 2.392, 18.553], [0.672, 10.125, 14.977], [1.906, 1.547, 16.094], [1.019, 9.764, 20.336], [-0.232, 9.761, 13.298], [5.839, 0.994, 17.935], [6.76, 5.78, 16.652], [1.02, 6.982, 16.178], [-0.386, 4.272, 20.029]]}, "run_times": ["melt and quench of 2 cells with the learned potential PET-MAD, 64 runs (168 atoms): 2,114 to 5,692 s each on 4 vCPUs (AMD EPYC, Intel Xeon).", "r²SCAN relaxation, 128 runs (168 atoms): 595 to 18,327 s each on 16 vCPUs (AMD EPYC, Intel Xeon).", "HSE06 single point, 4 runs (168 atoms): 548 to 1,435 s each on 16 vCPUs (AMD EPYC, Intel Xeon)."]}